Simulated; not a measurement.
{"formula": "Ag7Se3F", "space_group": "Cm", "property": "orbital make-up of the electronic states", "method": {"name": "r²SCAN, with Löwdin's projections of the states", "program": "our DFT code", "known_error": "In our tests on 61 crystals, our DFT code and VASP agreed within 0.05 eV on a centre and 1 point on a share nine times in ten, but another choice of orbitals often changes a share by 10 to 60% of itself, and typically moves a centre by 0.1 eV, or by 0.3 for an early metal's d and 0.7 for a metal's p."}, "notes": ["Our DFT code projects the states on free atoms' orbitals, made orthogonal by Löwdin's method, and our own script averages over energy, so counts and shares are approximate.", "A shell's centre is the mean energy of the middle 80% of its filled states, over all its element's atoms, and its marks are the means around their 10% and 90% points. Its count includes its share of the bonds, so a formally empty shell has one too.", "What a shell has below the lowest energy that is counted, as in the 2s bands of N, O and F, is left out, so its count can be short.", "Energies are from the Fermi level, and states are counted down to −12 eV. A shell may have gaps between its marks, so its centre is a mean and needn't be a level. Weight in a distant band can pull a mark far out, and the centre too.", "Densities of states are of both spins, and are converged to about 5%, except beside narrow peaks and in dips. Those at the Fermi level are averaged over about 0.1 eV, so beside a steep edge they take in its tail.", "The rest of the states lies in shells that aren't named, such as most elements' outer s, or in no orbital, as between the atoms. Most metals' empty p shells aren't projected on, so their neighbours' counts and shares take in part of that weight.", "These states are calculated without spin–orbit coupling, which would split Se 4p."], "caution": "The crystal's structure or ground state is in some doubt; see the notes after the results.", "values": {"filled_shells": {"Ag 4d": {"electrons_per_atom": 9.8, "centre_eV": -4.12, "lower_mark_eV": -5.5, "upper_mark_eV": -2.7}, "Se 4p": {"electrons_per_atom": 4.8, "centre_eV": -3.31, "lower_mark_eV": -6.0, "upper_mark_eV": -0.8}, "F 2p": {"electrons_per_atom": 5.7, "centre_eV": -4.65, "lower_mark_eV": -5.9, "upper_mark_eV": -2.4}}, "states_at_the_fermi_level_per_eV_per_atom": 0.14, "mean_states_per_eV_per_atom_in_ranges_from_the_fermi_level": {"−1.5 to 0 eV": 0.4, "−0.3 to 0 eV": 0.13, "0 to 0.3 eV": 0.12, "0 to 1.5 eV": 0.15}, "shares_at_the_fermi_level_percent": {"Se 4p": 55, "Ag 4d": 21, "F 2p": 1, "the rest": 22}, "states_at_the_fermi_level_per_eV_per_atom_of_its_element": {"Ag 4d": 0.047, "Se 4p": 0.29, "F 2p": 0.017}}, "structure": {"cell": {"a": 9.15, "b": 9.81, "c": 5.438, "beta": 118.72}, "sites": [["Ag", "2a", 0, 0, 0], ["Ag", "2a", 0.3341, 0, 0.5998], ["Ag", "2a", 0.6303, 0, 0.3802], ["Ag", "4b", -0.0933, 0.2071, 0.5955], ["Ag", "4b", 0.2598, 0.234, -0.0317], ["Se", "2a", 0.659, 0, 0.904], ["Se", "4b", 0.0989, 0.2085, 0.3644], ["F", "2a", 0.3144, 0, 1.0744]], "relaxed_in": "r²SCAN", "starting_structure": "a calculated one from the Alexandria database"}, "ground_state": {"method": "r²SCAN", "program": "our DFT code", "energy_above_hull_meV_per_atom": 66, "magnetic_order": "none"}, "notes_on_the_results": {"notes": ["Within 1.5 eV of the Fermi level the density of states, per eV and atom and averaged over about 0.1 eV, is highest (0.63) at −1.40 eV. Within 1.5 eV of the Fermi level it is lowest (0.11) at +0.20 eV.", "The remaining notes are on the crystal's structure and ground state.", "The crystal's relaxation moved far from the starting structure.", "Started from a learned potential's guess instead, DFT relaxes the crystal into another form, with space group Cm and 20.46 Å³ per atom, which is 23 meV per atom lower, and which the energy above the hull doesn't count."]}, "run_times": {"this_property": ["Our DFT code, r²SCAN single point with density of states (11 atoms, 288 k-points, 1,694-point k-mesh for the density of states): 95 s on 16 vCPUs (AMD EPYC)."]}}